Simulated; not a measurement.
{"formula": "BaZrN2", "space_group": "P4/nmm", "property": "point defect", "of": {"defect": "Ho on Ba's site"}, "method": {"name": "HSE06 supercell at one k-point, with the atoms held where r²SCAN left them after a search in PBEsol, and corrected for its size, with the 4f electrons of Ho held in the core, as many as Ho³⁺ has", "program": "VASP 6.6.1, with our DFT code for the band gap and the permittivities, and pydefect 0.10.1 for the correction", "known_error": "This sort of defect wasn't checked systematically, but donors' levels deeper than 0.1 eV were 0.3 eV from measured ones on average, and anion vacancies' 0.5 eV; any level at which the 4f shell of Ho gains or loses an electron is missing, and so is any charge that needs one."}, "notes": ["Charges from +1 to −1 were calculated, in a supercell of 64 atoms whose images lie 11.8 Å apart. There, at one mean-value k-point, away from Γ, VASP relaxed eight defect structures with PBEsol, and then, with r²SCAN, the best at each charge that the defect held. A relaxation stops, often at its first step in the second functional, once it is predicted to gain under 4 meV more in the first or 8 meV in the second, and that gain is counted. One that runs out of steps may have up to 50 meV left. The size correction (after Kumagai and Oba) uses a static permittivity of 22 to 34 by axis.", "A shallow level's depth isn't the hybrid's own, since the model takes its mass and permittivity from the study in r²SCAN.", "The remaining notes are on the crystal's structure and ground state.", "The gap in r²SCAN is typically 20 to 30% too narrow, by our tests."], "caution": "Some of these results are doubtful; see the notes after them.", "values": {"host_band_gap_eV": 2.07, "stable_charges": [1, 0], "transition_levels": [{"charges": "+1/0", "above_valence_band_eV": 2.07, "below_conduction_band_eV": 0.0, "kind": "shallow donor"}]}, "structure": {"origin_choice": 2, "cell": {"a": 4.17, "c": 8.404}, "sites": [["Ba", "2c", 0.25, 0.25, 0.3481], ["Zr", "2c", 0.25, 0.25, 0.9124], ["N", "2a", 0.75, 0.25, 0], ["N", "2c", 0.25, 0.25, 0.6755]], "relaxed_in": "r²SCAN", "starting_structure": "a calculated one from the Materials Project"}, "ground_state": {"method": "r²SCAN", "program": "our DFT code", "energy_above_hull_meV_per_atom": 0, "magnetic_order": "none"}, "notes_on_the_results": {"notes": ["VASP then ran HSE06 on two of the defect's structures and on the perfect cell, with the atoms held. Those are the states that were stable in r²SCAN or might become so, and the hybrid hasn't tested any other charge. The valence-band top is the perfect cell's highest level, moved by r²SCAN's step from its k-point to the true top, and the gap of 2.1 eV is HSE06's by our DFT code.", "As the Fermi level rises through the gap, the defect's charge goes from +1 to 0. (+1/0) is shallow: no deeper state of its electron was found, and a hydrogen-like model with a calculated band mass of 0.33 free-electron masses binds it by under 0.01 eV. No negative state was found to be stable in the gap.", "Counting from the valence-band top, the study from r²SCAN's energies, in the same gap, has (+1/0) shallow, under 0.01 eV from the conduction-band bottom by a hydrogen-like model.", "At a charge of +1, it has 5 N at 2.33 to 2.69 Å, where Ba had 5 N at 2.75 to 2.96 Å.", "In HSE06 some of the charge is in a band at a charge of 0, so that state is left out.", "The 4f electrons of Ho are held in the core, so any band edge, level or trapping that they would bring is left out. At a charge of −1 the extra electrons spread widely from each of the search's usual starting structures that settled in PBEsol, whose conduction band lies too low. So four distorted starting structures were relaxed again at a k-point where that band lies 0.87 eV higher. None gave a settled structure with those electrons localised in the gap. A DX centre isn't ruled out.", "These further numbers aren't settled. A state at a charge of 0 isn't counted, since some of the charge is in a band. If it is counted, then by HSE06's own states, at +1 and 0, (+1/0) lies 0.28 eV inside the conduction band. The energy of so spread an electron depends on the cell. At its one k-point, the perfect crystal's lowest empty level lies 0.47 eV above the conduction-band bottom, and the electron gains up to 0.11 eV by exchange with itself.", "Places off the site weren't searched at a charge of +1, and so small an ion may lie lower at one. Only the nearest neighbours are listed, so longer bonds may be left out.", "The remaining notes are on the crystal's structure and ground state.", "Learned potentials relaxed some other structures of this formula and put them higher, and DFT didn't calculate them, so one may still be lower."]}, "run_times": {"this_property": ["Our DFT code, r²SCAN single point (8 atoms, 64 k-points): 3 s on 4 vCPUs (Intel Xeon 6975P-C).", "Our DFT code, HSE06 single point with band energies (8 atoms, 128 k-points, bands at 1 k-point): 24 s on 16 vCPUs (AMD EPYC).", "Our DFT code, r²SCAN single point with band energies (8 atoms, 128 k-points, bands at 4 k-points): 4 s on 4 vCPUs (Intel Xeon 6975P-C).", "Our DFT code, r²SCAN DFPT Γ-point phonons, permittivity and Born charges with their ground state (8 atoms, 144 k-points, further k-points of its own for the field's response): 68 s on 4 vCPUs (Intel Xeon 6975P-C).", "pydefect, finite-size charge corrections, 8 runs: 2 s each on 4 vCPUs, summing to 16 s.", "Its runs, timed or not, include those on the perfect crystal, and the semilocal search for the defect's structures."]}}